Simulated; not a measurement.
{"formula": "MgFeB4", "space_group": "Pbam", "property": "electric field gradients and quadrupole couplings", "method": {"name": "r²SCAN", "program": "dft", "known_error": "In our tests on 74 crystals, none a known magnet or with a U, 83 quadrupole couplings lay typically 10% from the measured ones, but small ones can be far off, and in four salts with nearly degenerate d orbitals Fe's Mössbauer splittings were mostly 1.6 to 3 times too large."}, "notes": ["The gradients are for atoms at rest. Vzz is the tensor's principal value of largest size. A coupling is the size of eQVzz/h, for the isotope's tabulated quadrupole moment Q (Stone, IAEA, INDC(NDS)-0833, 2021). A site's number counts its element's sites in the structure's order.", "The gradients are those of the magnetic state, whose order, uneven filling of the orbitals or slight distortion can give a site a gradient or an asymmetry that the structure's symmetry forbids. Where it makes a site's atoms differ, the largest is given. An NQR line leaves out the hyperfine field of that order, which would split it.", "The remaining notes are on the crystal's structure and ground state.", "r²SCAN can give a metal moments that are too large, or that the real one lacks, and can choose the wrong order."], "caution": "Some of these results are doubtful; see the notes after them.", "structure": {"cell": {"a": 5.78, "b": 11.109, "c": 3.167}, "sites": [["Mg", "4g", 0.1259, 0.1506, 0], ["Fe", "4g", 0.1307, 0.4156, 0], ["B", "4h", 0.0217, 0.6944, 0.5], ["B", "4h", 0.1148, 0.5491, 0.5], ["B", "4h", 0.1348, 0.9693, 0.5], ["B", "4h", 0.2131, 0.8157, 0.5]], "relaxed_in": "r²SCAN", "starting_structure": "a calculated one from the Open Quantum Materials Database"}, "values": {"sites": {"Mg": {"Vzz_1e21_V_per_m2": -0.47, "asymmetry": 0.08, "isotope": "25Mg", "quadrupole_coupling_size_MHz": 2.25, "highest_NQR_line_MHz": 0.673}, "Fe": {"Vzz_1e21_V_per_m2": -3.84, "asymmetry": 0.72}, "B1": {"Vzz_1e21_V_per_m2": 1.12, "asymmetry": 0.83, "Vzz_axis": "along c", "isotope": "11B", "quadrupole_coupling_size_MHz": 1.1, "highest_NQR_line_MHz": 0.611}, "B2": {"Vzz_1e21_V_per_m2": 0.75, "asymmetry": 0.15, "Vzz_axis": "along c", "isotope": "11B", "quadrupole_coupling_size_MHz": 0.739, "highest_NQR_line_MHz": 0.371}, "B3": {"Vzz_1e21_V_per_m2": 1.15, "asymmetry": 0.96, "Vzz_axis": "along c", "isotope": "11B", "quadrupole_coupling_size_MHz": 1.13, "highest_NQR_line_MHz": 0.645}, "B4": {"Vzz_1e21_V_per_m2": -0.88, "asymmetry": 0.55, "Vzz_axis": "towards a neighbouring B", "isotope": "11B", "quadrupole_coupling_size_MHz": 0.862, "highest_NQR_line_MHz": 0.452}}}, "ground_state": {"method": "r²SCAN", "program": "dft", "energy_above_hull_meV_per_atom": 0, "magnetic_order": "antiferromagnetic"}, "notes_on_the_results": {"notes": ["By Löwdin's projections, B1's p orbital along the axis of Vzz holds 0.90 electrons, and the two across it 0.95 each on average; B3's p orbital along the axis of Vzz holds 0.90 electrons, and the two across it 0.95 each on average; B4's p orbital along the axis of Vzz holds 0.94 electrons, and the two across it 0.92 each on average. These counts move charge from anions to cations, so they compare only between sites with like neighbours, and to about 0.03 electron. In our tests an imbalance of under 0.2 electron followed the gradient poorly.", "At Mg and Fe, a coarser mesh of k-points may change the gradient by up to a quarter, or by 0.04 × 10²¹ V/m² where it is small.", "Where the asymmetry is near 1, Vzz's sign and axis say little."]}, "run_times": {"this_property": ["r²SCAN single point with electric field gradients, 2 runs (48 atoms, spin-polarised): 54 s (144 k-points) and 75 s (252 k-points) on 16 vCPUs (Intel Xeon).", "r²SCAN single point (48 atoms, 216 k-points, spin-polarised): 74 s on 16 vCPUs (AMD EPYC).", "Together these used 54 vCPU-minutes."]}}